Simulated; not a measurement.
{"formula": "Sc3Co2Cu", "space_group": "P4/mmm", "property": "optical response and colour of a metal", "method": {"name": "r²SCAN", "program": "dft", "known_error": "In our tests on 21 metals, its reflectance near 633 nm missed the measured one by 4 percentage points in the median, but by 19 to 28 in copper, TiN and AuAl₂, and in an earlier test by 38 in VN."}, "notes": ["The spectrum is that of independent particles, without local fields or spin–orbit coupling. The free electrons' damping isn't calculated, but taken as 0.1 eV. The transitions between bands are smeared by 0.1 eV, and their lifetimes, which would smooth peaks and dips, are left out.", "A reflectance is a flat surface's at normal incidence, and the colour is that of its mirror reflection in daylight. They and ε are means over polarisations. The film is free-standing and has that mean ε, and the sunlight is AM1.5G. The sphere is far smaller than the wavelength, and a value for a range is a mean over photon energy.", "These are the figures of the magnetic order that is given, and can change much with that order. The plasma energy and colour can be far off if the moments are false.", "The lowest plasmon is taken as the first energy at which ε₁ rises through zero with an ε₂ under 2, or under 5 if that zero is sharp. The strongest peak of energy loss can lie far higher. Over 8 eV ε₁ often grazes zero, so the plasmon can be many eV wide, and another zero could have counted. Its energy hasn't been tested against measurement.", "The remaining notes are on the crystal's structure and ground state.", "r²SCAN can give a metal moments that are too large, or that the real one lacks, and can choose the wrong order."], "caution": "The crystal's structure or ground state is in some doubt; see the notes after the results.", "structure": {"cell": {"a": 3.187, "c": 9.505}, "sites": [["Sc", "1a", 0, 0, 0], ["Sc", "2g", 0, 0, 0.3243], ["Co", "2h", 0.5, 0.5, 0.1681], ["Cu", "1d", 0.5, 0.5, 0.5]], "relaxed_in": "r²SCAN", "starting_structure": "a calculated one from the Alexandria database"}, "values": {"unscreened_plasma_energy_of_free_electrons_eV": 4.72, "least_unscreened_plasma_energy_over_polarisations_eV": 4.42, "polarisation_of_plasmon_and_onset": "none, as they are those of the mean ε", "lowest_plasmon_eV": 13.56, "interband_onset_eV": null, "reflectance_percent": {"450 nm": 45, "550 nm": 43, "633 nm": 44, "650 nm": 44}, "permittivity_at_633_nm": {"ε1": 3.8, "ε2": 14}, "interband_ε2": {"0.5 eV": 22, "0.75 eV": 12, "1 eV": 17, "1.25 eV": 18, "1.5 eV": 14, "2 eV": 14, "3 eV": 13, "5 eV": 8.2}, "colour_CIELAB": {"L*": 72, "a*": 1, "b*": -1, "C*": 1}, "sunlight_absorbed_by_an_opaque_piece_percent": 48, "daylight_through_a_10_nm_film_percent": 32, "width_of_hyperbolic_range_eV": 0.0, "absorption_of_a_small_sphere_in_water_um2_per_um3": {"400 to 700 nm": 16, "700 to 1350 nm": 8.6}, "mean_interband_ε2_from_800_to_2500_nm": 16}, "ground_state": {"method": "r²SCAN", "program": "dft", "energy_above_hull_meV_per_atom": 0, "magnetic_order": "ferromagnetic", "kind_of_order_is_decided_in_this_method": false}, "notes_on_the_results": {"notes": ["The free electrons' plasma energy is 4.72 eV (4.9 across c and 4.4 along c). The mean ε₁ first rises through zero at 1.52 eV, but with an ε₂ of 14 that is too damped to count as a plasmon. The lowest zero that is sharp, or has little loss, is the plasmon at 13.56 eV.", "Up to 8 eV, the mean ε₂ of the transitions between bands has a local peak of 20 at 1.2 eV. It is already over 1 at 0.3 eV, the lowest energy that is looked at, so no onset is given. A clear window, in which it stays under 1 just above the plasmon, is looked for only where the plasmon lies under 5 eV.", "The absorption of a small sphere of it in water has no strong, clear peak between 0.5 and 5 eV, but rises to 64 μm² per μm³ by 5 eV. The sphere's plasmon needs ε₁ near −3.5 and a small ε₂.", "From 1.44 eV to 1.78 eV, ε₁ is negative for one polarisation and positive for another, and that is the widest of several such stretches. But to count as hyperbolic it has to be larger in size than ε₂ in both, and no such range is 0.05 eV wide. Within that stretch it comes nearest at 1.58 eV, where ε is 2.6 + 13i across c and −3.3 + 16i along c.", "The remaining notes are on the crystal's structure and ground state.", "The magnetic order is undecided, since the lowest states are too close to rank with confidence."]}, "run_times": {"this_property": ["r²SCAN single point with independent-particle optics (6 atoms, 968 k-points, 484-point k-mesh for the optics, 101 bands, k·p interpolation between the k-points, spin-polarised): 90 s on 4 vCPUs (AMD EPYC)."]}}